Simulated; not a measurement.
{"property": "core-level binding energies and their shifts (XPS)", "surface": "α-cristobalite SiO₂(101) with 4.9 single silanols per nm²", "species": "What this step leaves on the surface.", "step": "Oxidant's insertion, on α-cristobalite SiO₂(101) with 4.9 single silanols per nm²: first GaMe₃ binds at O–H and loses Me as CH₄; and in this step O₃ enters a C–H bond of the grafted group's Me", "equation": "O–GaMe₂* + O₃ → O–GaMe(CH₂–OOOH)*", "notation": "A star marks what is bound to the surface. The atoms before a grafted atom count the surface's hydrogens that its ligands have taken, and it may be bonded to more. Me is methyl.", "molecules": ["GaMe₃, trimethylgallium (TMGa)", "O₃, ozone"], "structure_from": "r²SCAN+rVV10 in our DFT code relaxed it, after a search with a learned potential. In that functional the step's energy is -2.27 eV, where a negative one is downhill. That doesn't show that the step occurs, and the product may have lower forms.", "series": ["Core levels after a step on several surfaces: first GaMe₃ binds at X–H and loses Me as CH₄; and in this step O₃ enters a C–H bond of the grafted group's Me, changing the surface", "Core levels after a step on α-cristobalite SiO₂(101) with 4.9 single silanols per nm²: first MMe₃ binds at O–H and loses Me as CH₄; and in this step O₃ enters a C–H bond of the grafted group's Me, changing the central atom M", "Core levels after a step on α-cristobalite SiO₂(101) with 4.9 single silanols per nm²: first GaL₃ binds at O–H and loses L as HL; and in this step O₃ enters a C–H bond of the grafted group's L, changing the ligand L"], "slab": "The slab was cut from the bulk crystal, with two sheets of tetrahedra. Its lowest layers are held at the bulk's places, and their cut bonds are capped with H. Its top was annealed with the learned potential PET-MAD-S 1.6, and r²SCAN+rVV10 then chose among several forms. Here its cell has 67 O, 32 Si, 21 H, Ga and 2 C in all, on 1.63 nm², which makes 0.61 of the added species per nm².", "definition": "A binding energy is the energy that takes one electron out of that atom's core shell, with the other electrons relaxed and the nuclei held, as in the main line of an X-ray photoelectron spectrum (XPS). It counts from the clean face's vacuum level, with the substrate's own lines held where they are on the clean face, as spectra are aligned in practice. A measured spectrum counts from the sample's Fermi level, and so lies several eV lower, so it's the distances between the lines here, the substrate's included, that compare with one. A shift is this line less the other, so that a positive one is a higher binding energy. Its initial-state part is the change in the depth of the shell's Kohn–Sham level without a hole, and its final-state part is the rest, which is negative where the hole is better screened. Satellites, multiplets and vibrations are left out.", "method": "Plane-wave PAW DFT in VASP 6.6.1, in r²SCAN, HSE06 and PBEsol, all on that one structure, with a cutoff of 450 eV, real-space projectors, Gaussian smearing of 0.05 eV, the Γ point, and the Coulomb kernel cut off across the vacuum. The PAW files are O, Si_GW, H, Ga_d and C. Each energy is the difference of two self-consistent total energies, with and without the hole (ΔSCF). The hole is spherical and has no spin, and the rest of the core is frozen. The runs have no spin. The electron leaves the slab. Our own classical correction turns the thin slab, with a hole in every cell, into a thick solid with one hole. It treats the hole as a charge in a layered dielectric (after Komsa and Pasquarello, Phys. Rev. Lett. 110, 095505, 2013), whose permittivity is the slab's own answer to a field in r²SCAN. With a hole the bands' fillings are held, with few or no empty bands, so VASP's warnings of too few bands and of their order are expected. The energy is minimised until a step gains under 3 meV, or for at most 16 steps (twice, if those still gain over 30), in PBEsol from the ground state's orbitals, and then in each other functional from the last one's. That aims at the state which grows out of the ground state, though where the hole pulls an empty level down, electrons can drift into it. Charges are Bader's, from critic2, and count the hole's own. They're only a rough guide to a shift, since a hole makes its atom's basin swell, and the border between two atoms of one element moves easily. So a species' gain of Bader electrons overstates what the hole draws from the slab, most of all where its atom is bonded to the surface. A bond here is a distance within about 0.4 Å of the sum of two covalent radii.", "scale": "The calculation gives only differences, so each functional is made to match one measured line of each element, which no shift depends on: Ga 2p3/2 at 1116.4 eV from the Fermi level in gallium (as given by the X-Ray Data Booklet), with HSE06 made to match r²SCAN on GaMe3 gas instead; O 1s at 539.9 eV in H2O gas (as given by Ozaki et al., 2016); C 1s at 290.84 eV in CH4 gas (as given by Wang and Chong, 2025); Si 2p3/2 at 107.1 eV in SiH4 gas (our estimate from the 107.3 eV that Ozaki et al., 2016 give for Si 2p, which we take for the doublet's centre). ", "known_errors": "Our lab check was on OH, water and small molecules on oxides, half of them on TiO₂. r²SCAN missed 14 measured shifts between two lines of one element in one sample by 0.30 eV on average, or 11% of their mean size (HSE06 by 0.31 eV and PBEsol by 0.29 eV), and by 1.1 at most, and had the right sign in 14 of the 14 of 0.2 eV or more. It missed 4 distances between lines of unlike elements by 0.34 eV on average, or 0.16% (HSE06 by 0.26 eV and PBEsol by 0.53 eV), and by 0.5 at most. That met our own marks. It had no case like this one, with such a species on this sort of substrate, so these values' errors may be larger. The scale of Ga is set in a metallic crystal, and carries over to other materials less well. On such scales r²SCAN's binding energies of gases were off from measurements by -0.1 to +0.1 eV for Sn, -1.2 to -0.3 eV for Ti, -1.1 to -0.3 eV for Cr, +0.3 to +0.4 eV for Fe and +0.2 to +0.9 eV for Co (at most 0.3%), and no other element was tested. A distance between such a line and another element's has that error too, and shifts between like compounds should be surer. On the molecules by which we chose the PAW files, r²SCAN's shifts differed on average from those of all-electron PySCF, whose whole core relaxes, by 0.04 eV for Ga (2%; 4 molecules; 0.29 eV in the final-state part alone), 0.03 eV for O (2%; 8 molecules; 0.05 eV in the final-state part alone), 0.05 eV for C (1%; 10 molecules; 0.03 eV in the final-state part alone) and 0.18 eV for Si (7%; 6 molecules; 0.11 eV in the final-state part alone). In tests on a few insulators and semiconductors, a line moved by 0.03 eV on average and 0.16 at most with the holes twice as far apart, at the same coverage (21 holes, in PBEsol); by 0.03 eV on average and 0.10 at most with a thicker slab (9 holes, in PBEsol); by 0.01 eV on average and 0.08 at most with a finer k-mesh (15 holes, in PBEsol); by 0.03 eV on average and 0.13 at most with a cutoff of 600 eV and exact projectors (9 holes, in r²SCAN). Between our thin slabs of one compound, the distance of the substrate's own lines from each other varies by up to about 0.4 eV (0.7 in SrTiO₃). No shift of a surface species from a free molecule was checked against measurements, and such a one also has the error of the face's vacuum level. The lines are for this coverage, and include the field of the species in the other cells. In three PBEsol tests outside metals, a quarter of the coverage moved a line by 0.14 to 0.37 eV, or 14 to 27% of the species' change to the vacuum level. A line also depends on its structure: bonds 0.02 Å shorter moved one molecule's Hf 4f by 0.22 eV.", "substrate": {"about": "Its own lines are of a hole on one atom near the clean slab's middle, which is only 4 Å under its outermost atoms, moved by their initial-state shifts to the mean of that element's atoms there.", "binding_energy_eV": {"Si 2p3/2": {"r²SCAN": 108.64, "HSE06": 108.69, "PBEsol": 108.4}, "O 1s": {"r²SCAN": 537.97, "HSE06": 537.95, "PBEsol": 537.94}}, "electronic_permittivity_in_the_slab's_middle_in_r²SCAN": 2.2, "change_of_the_vacuum_level_from_the_clean_face's_in_r²SCAN_eV": 0.04}, "lines": [{"line": "Ga 2p3/2", "atom": "Ga1", "which_is": "Ga in C2H6GaO3, bonded to 2 C, and to 2 O of the surface", "atoms_like_it_with_itself": 1, "bond_lengths_ang": {"C": [1.94, 1.97], "surface O": [1.87, 2.26]}, "height_over_the_clean_face's_outermost_heavy_atom_ang": 1.1, "binding_energy_eV": {"r²SCAN": 1123.34, "HSE06": 1123.39, "PBEsol": 1123.16}, "shifts": [{"from": "free GaMe3's Ga bonded to 3 C", "eV": {"r²SCAN": 0.18, "HSE06": 0.23, "PBEsol": 0.09}, "initial-state_part_in_r²SCAN_eV": 0.75, "final-state_part_in_r²SCAN_eV": -0.57}], "in_r²SCAN": {"bader_charge_without_and_with_the_hole_e": [1.49, 1.8], "species'_gain_of_bader_electrons_with_the_hole": 0.21, "correction_for_the_hole's_images_already_included_eV": 2.17}}, {"line": "O 1s", "atom": "O2", "which_is": "O in C2H6GaO3, bonded to H and O", "atoms_like_it_with_itself": 1, "bond_lengths_ang": {"H": [1.0], "O": [1.46]}, "hydrogen_bonds": ["accepted from O, 2.07 Å from the H", "accepted from O, 1.81 Å from the H", "donated to O, 1.63 Å from the H"], "height_over_the_clean_face's_outermost_heavy_atom_ang": 1.0, "binding_energy_eV": {"r²SCAN": 538.74, "HSE06": 538.9, "PBEsol": 538.69}, "shifts": [{"from": "the substrate's own line", "eV": {"r²SCAN": 0.77, "HSE06": 0.94, "PBEsol": 0.75}, "initial-state_part_in_r²SCAN_eV": 1.34, "final-state_part_in_r²SCAN_eV": -0.57}, {"from": "free O3's O bonded to O", "eV": {"r²SCAN": -3.01, "HSE06": -2.86, "PBEsol": -3.08}, "initial-state_part_in_r²SCAN_eV": -1.24, "final-state_part_in_r²SCAN_eV": -1.77}], "in_r²SCAN": {"bader_charge_without_and_with_the_hole_e": [-0.69, -0.46], "species'_gain_of_bader_electrons_with_the_hole": 0.13, "correction_for_the_hole's_images_already_included_eV": 2.2}}, {"line": "C 1s", "atom": "C3", "which_is": "C in C2H6GaO3, bonded to 3 H and Ga", "atoms_like_it_with_itself": 1, "bond_lengths_ang": {"H": [1.09, 1.09, 1.09], "Ga": [1.94]}, "height_over_the_clean_face's_outermost_heavy_atom_ang": 1.7, "binding_energy_eV": {"r²SCAN": 289.44, "HSE06": 289.47, "PBEsol": 289.5}, "shifts": [{"from": "free GaMe3's C bonded to 3 H and Ga", "eV": {"r²SCAN": -0.14, "HSE06": -0.13, "PBEsol": -0.18}, "initial-state_part_in_r²SCAN_eV": 0.56, "final-state_part_in_r²SCAN_eV": -0.7}], "in_r²SCAN": {"bader_charge_without_and_with_the_hole_e": [-0.42, -1.2], "species'_gain_of_bader_electrons_with_the_hole": 0.11, "correction_for_the_hole's_images_already_included_eV": 2.22}}, {"line": "O 1s", "atom": "O4", "which_is": "O in C2H6GaO3, bonded to 2 O", "atoms_like_it_with_itself": 1, "bond_lengths_ang": {"O": [1.42, 1.46]}, "height_over_the_clean_face's_outermost_heavy_atom_ang": 2.2, "doubt": "Its energy was slow to settle, probably as electrons drifted into a level that the hole pulls down. So every functional's value may include some or all of that transfer, and a measured line may be split, or lie higher. ", "binding_energy_eV": {"r²SCAN": 540.28, "HSE06": 540.48, "PBEsol": 540.3}, "shifts": [{"from": "the substrate's own line", "eV": {"r²SCAN": 2.31, "HSE06": 2.52, "PBEsol": 2.36}, "initial-state_part_in_r²SCAN_eV": 2.93, "final-state_part_in_r²SCAN_eV": -0.62}, {"from": "free O3's O bonded to 2 O", "eV": {"r²SCAN": -7.02, "HSE06": -7.05, "PBEsol": -6.95}, "initial-state_part_in_r²SCAN_eV": -4.67, "final-state_part_in_r²SCAN_eV": -2.35}], "in_r²SCAN": {"bader_charge_without_and_with_the_hole_e": [-0.07, 0.01], "species'_gain_of_bader_electrons_with_the_hole": 0.14, "correction_for_the_hole's_images_already_included_eV": 2.22}}, {"line": "O 1s", "atom": "O5", "which_is": "O in C2H6GaO3, bonded to O and C", "atoms_like_it_with_itself": 1, "bond_lengths_ang": {"O": [1.42], "C": [1.44]}, "height_over_the_clean_face's_outermost_heavy_atom_ang": 2.6, "binding_energy_eV": {"r²SCAN": 539.16, "HSE06": 539.27, "PBEsol": 539.22}, "shifts": [{"from": "the substrate's own line", "eV": {"r²SCAN": 1.19, "HSE06": 1.32, "PBEsol": 1.28}, "initial-state_part_in_r²SCAN_eV": 1.55, "final-state_part_in_r²SCAN_eV": -0.36}, {"from": "free O3's O bonded to O", "eV": {"r²SCAN": -2.59, "HSE06": -2.49, "PBEsol": -2.55}, "initial-state_part_in_r²SCAN_eV": -1.04, "final-state_part_in_r²SCAN_eV": -1.55}], "in_r²SCAN": {"bader_charge_without_and_with_the_hole_e": [-0.53, -0.29], "species'_gain_of_bader_electrons_with_the_hole": 0.12, "correction_for_the_hole's_images_already_included_eV": 2.24}}, {"line": "C 1s", "atom": "C6", "which_is": "C in C2H6GaO3, bonded to 2 H, O and Ga", "atoms_like_it_with_itself": 1, "bond_lengths_ang": {"H": [1.09, 1.09], "O": [1.44], "Ga": [1.97]}, "height_over_the_clean_face's_outermost_heavy_atom_ang": 2.0, "binding_energy_eV": {"r²SCAN": 290.74, "HSE06": 290.82, "PBEsol": 290.8}, "shifts": [{"from": "free GaMe3's C bonded to 3 H and Ga", "eV": {"r²SCAN": 1.16, "HSE06": 1.22, "PBEsol": 1.12}, "initial-state_part_in_r²SCAN_eV": 1.96, "final-state_part_in_r²SCAN_eV": -0.8}], "in_r²SCAN": {"bader_charge_without_and_with_the_hole_e": [0.07, -0.69], "species'_gain_of_bader_electrons_with_the_hole": 0.12, "correction_for_the_hole's_images_already_included_eV": 2.23}}, {"line": "O 1s", "atom": "O7", "which_is": "surface O bonded to H and Si, and to Ga of the species", "atoms_like_it_with_itself": 1, "bond_lengths_ang": {"H": [0.97], "Si": [1.67], "species Ga": [2.26]}, "hydrogen_bonds": ["donated to O, 2.30 Å from the H"], "height_over_the_clean_face's_outermost_heavy_atom_ang": 0.0, "binding_energy_eV": {"r²SCAN": 539.28, "HSE06": 539.28, "PBEsol": 539.18}, "shifts": [{"from": "the substrate's own line", "eV": {"r²SCAN": 1.3, "HSE06": 1.33, "PBEsol": 1.24}, "initial-state_part_in_r²SCAN_eV": 1.16, "final-state_part_in_r²SCAN_eV": 0.14}], "in_r²SCAN": {"bader_charge_without_and_with_the_hole_e": [-1.48, -0.92], "correction_for_the_hole's_images_already_included_eV": 2.05}}, {"line": "O 1s", "atom": "O8", "which_is": "surface O bonded to Si, and to Ga of the species", "atoms_like_it_with_itself": 1, "bond_lengths_ang": {"Si": [1.6], "species Ga": [1.87]}, "hydrogen_bonds": ["accepted from O, 1.63 Å from the H"], "height_over_the_clean_face's_outermost_heavy_atom_ang": -0.3, "binding_energy_eV": {"r²SCAN": 536.86, "HSE06": 536.83, "PBEsol": 536.91}, "shifts": [{"from": "the substrate's own line", "eV": {"r²SCAN": -1.11, "HSE06": -1.12, "PBEsol": -1.03}, "initial-state_part_in_r²SCAN_eV": -0.62, "final-state_part_in_r²SCAN_eV": -0.49}], "in_r²SCAN": {"bader_charge_without_and_with_the_hole_e": [-1.5, -0.86], "correction_for_the_hole's_images_already_included_eV": 2.06}}], "agreement_of_the_functionals": {"shifts_whose_sign_they_agree_on": 10, "shifts_whose_sign_they_disagree_on": 0, "other_shifts_within_0.1_eV_of_zero_in_one_or_more": 1, "their_mean_span": "0.13 eV, or 7% of the shifts' mean size"}, "clean_face's_top_atoms'_binding_energies_in_r²SCAN_eV": ["O bonded to H and Si, 0.3 Å deep: 538.52", "O bonded to 2 Si, 1.3 Å deep: 538.13", "O bonded to 2 Si, 1.9 Å deep: 538.04", "O bonded to 2 Si, 2.9 Å deep: 537.98"], "structure": {"about": "In Å, with z along the outward normal. The atoms with lines are numbered, and the rest of the species and the slab's nearest atoms follow.", "cell_ang": [[12.857, 0.0, 0.0], [-2.052, 12.692, 0.0], [0.0, 0.0, 21.0]], "atoms": ["Ga1 0.00 0.00 0.00", "O2 -2.87 1.64 -0.06", "C3 0.25 -1.82 0.62", "O4 -2.21 1.17 1.15", "O5 -1.19 2.10 1.51", "C6 0.06 1.75 0.90", "O7 1.97 0.24 -1.09", "O8 -1.25 0.12 -1.40", "H 0.34 2.55 0.20", "H 0.79 1.72 1.72", "H -2.39 1.07 -0.73", "H -0.49 -2.02 1.39", "H 0.10 -2.53 -0.19", "H 1.24 -1.98 1.04", "H 2.33 -0.67 -1.06", "Si -1.45 -0.53 -2.84", "Si 2.34 1.06 -2.50", "H -2.01 3.15 -0.54", "H -4.56 2.67 -0.65", "O -1.39 3.83 -0.87", "O 1.04 1.93 -2.81", "O -0.95 0.55 -3.96", "O 2.58 -0.06 -3.63", "O -0.58 -1.89 -2.98", "O -2.98 -0.96 -3.14", "O 3.63 2.02 -2.36", "O 2.58 -2.92 -1.44", "O -4.33 1.22 -2.90", "O -5.00 3.23 -1.31", "H 3.48 -3.01 -1.09", "Si -0.16 1.96 -3.91", "O -1.74 -4.24 -2.37", "O 0.78 -4.06 -3.08", "Si -0.70 -3.46 -3.33", "Si -1.32 4.35 -2.38"]}, "run_times": ["the ground state of a slab in VASP, in PBEsol and then r²SCAN and then HSE06, with its answer to a field (123 atoms): 1,578 s on 16 vCPUs (AMD EPYC).", "a core hole of a slab in VASP, in PBEsol and then r²SCAN and then HSE06, 8 runs (123 atoms): 705 to 1,506 s each on 16 vCPUs (AMD EPYC, Intel Xeon)."]}